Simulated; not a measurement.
{"formula": "Y3Si5ON9", "space_group": "Pbcm", "property": "large polarons", "method": {"name": "r²SCAN, by Fröhlich's model and Feynman's solution of it, from the band masses, the Born charges and the vibrations at Γ", "program": "dft", "known_error": "In our tests on six simple semiconductors and halides, the electrons' coupling lay within 20% of the value that follows from measurements in five (listed by Devreese, arXiv:cond-mat/0004497) and was half of it in CuCl (whose measured phonon we took from memory), and holes, edges of d or f bands and compounds of Pb, Bi or Po weren't tested."}, "notes": ["Masses are in electron masses, at the polar phonons' energy from each band edge, and α is the Fröhlich coupling. The model leaves out short-range forces, which can trap a carrier whatever its α.", "Here k is in the reciprocal vectors of the cell that is given.", "The remaining notes are on the crystal's structure and ground state.", "The gap in r²SCAN is typically 20 to 30% too narrow, by our tests."], "values": {"electron_frohlich_coupling": 2.18, "electron_polaron_binding_meV": 155, "electron_polaron_mass_m_e": 1.6, "hole_frohlich_coupling": 2.14, "hole_polaron_binding_meV": 151, "hole_polaron_mass_m_e": 1.5, "mean_longitudinal_polar_phonon_meV": 69}, "structure": {"cell": {"a": 4.974, "b": 16.15, "c": 10.664}, "sites": [["Y", "4d", 0.2961, 0.204, 0.25], ["Y", "8e", 0.3375, 0.0999, 0.5713], ["Si", "4c", 0.8176, 0.25, 0], ["Si", "4d", 0.2511, 0.83, 0.25], ["Si", "4d", 0.3901, 0.027, 0.25], ["Si", "8e", 0.1042, 0.5762, 0.1037], ["O", "4d", 0.0818, 0.3329, 0.25], ["N", "4a", 0, 0, 0], ["N", "4d", 0.0588, 0.0629, 0.25], ["N", "4d", 0.404, 0.9242, 0.25], ["N", "8e", 0.0231, 0.1706, 0.056], ["N", "8e", 0.3895, 0.7176, 0.621], ["N", "8e", 0.4471, 0.5676, 0.1203]], "relaxed_in": "r²SCAN", "starting_structure": "a measured one from the Crystallography Open Database"}, "ground_state": {"method": "r²SCAN", "program": "dft", "energy_above_hull_meV_per_atom": 0, "magnetic_order": "none"}, "notes_on_the_results": {"notes": ["ε∞ is 4.68 and ε₀ is 14.4, and 1/ε∞ − 1/ε₀, as a mean over directions, is 0.144. The longitudinal polar modes that screen most lie between 26 and 130 meV. One mean stands for them only roughly.", "Electrons, at Γ: the conductivity mass is 1.0, and α uses ⟨√m⟩² = 1.0. Summed over the polar modes, α is 2.18, and with a mean phonon of 69 meV the length √(ħ/2mω) is 7.3 Å. The polaron is bound by 155 meV, and its mass is 1.6.", "Holes, at the zone-boundary point k = (0.5, 0, 0): the conductivity mass is 0.99, and α uses ⟨√m⟩² = 1.0. Summed over the polar modes, α is 2.14, and with a mean phonon of 69 meV the length √(ħ/2mω) is 7.5 Å. The polaron is bound by 151 meV, and its mass is 1.5."]}, "run_times": {"this_property": ["r²SCAN DFPT Γ-point phonons, permittivity and Born charges with their ground state (72 atoms, 16 k-points, further k-points of its own for the field's response): 3.8 min on 16 vCPUs (AMD EPYC).", "r²SCAN single point with band energies, 2 runs (72 atoms, 16 k-points, bands at 56 k-points): 45 to 48 s each on 16 vCPUs (AMD EPYC).", "Together these used 86 vCPU-minutes."]}}